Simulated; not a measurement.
{"material": "amorphous Si₀.₈Sc₀.₂O₁.₉ on Si", "family": "amorphous insulators on silicon, germanium and other cubic channels", "design": {"channel": "Si", "host": "Si", "guest": "Sc", "share": 0.2, "nitrogen": 0}, "what": "one cell of amorphous Si₀.₈Sc₀.₂O₁.₉", "formula": "Sc8O76Si32", "method": "Quenched from the melt with the learned potential PET-MAD, which also gave the vibrations, and relaxed with its cell in r²SCAN (our DFT code). The gap with vibrations is from one snapshot, so its difference from the gap at rest is noisy. A gap is at Γ. It passes over one filled level for every 20 anions, and up to as many empty ones that are spread over fewer than ten atoms. The optical permittivity is from r²SCAN in VASP.", "check_against_measurements": {"summary": "This method failed its check, against internal photoemission from one group on 12 channels and photoemission from seven groups on silicon. Between channels, a change in the insulator's conduction edge over the channel's valence edge was 0.68 eV off (root mean square), where 0.5 was allowed and predicting no change gives 0.70. A change of insulator was 0.69 eV off for electrons, against 0.64, and 0.87 for holes, against 0.92. Without silica, both were about twice as far off as predicting no change. Against internal photoemission, the conduction edges of insulators other than silica lay 0.5 eV too low on silicon, on average, and 0.5 eV too high on germanium. Barriers for holes were 0.7 eV too high on average, and Al₂O₃'s and HfO₂'s on silicon 0.9 to 2.3 eV too high. Nine of the alloy channels weren't compared, SiGe among them. The channel's gap, which the barrier for electrons subtracts, is unchecked, as are the density, the permittivity and the bonds.", "properties": {}}, "caveats": ["By our own rule, a cell is partly crystallised if its cations' strongest Bragg peak is over half a perfect crystal's. Glassy ones have 0.15 to 0.4 of it, and some lie between.", "The hybrid's gaps of these glasses can miss those of real films by about 2 eV either way. Silica's is 9.9 eV against a measured 8.9 (Afanas'ev and Stesmans, 2000)."], "quench_ps": 14.1, "partly_crystallised": false, "density_g_cm3": 2.435, "optical_permittivity_zz": 2.419, "gap_ev": {"r2scan": 5.283, "hse06": 6.375, "dielectric_dependent_pbe0": 8.879, "dielectric_dependent_pbe0_with_vibrations": 8.616}, "cations": {"Sc": {"anions_around": 5.25, "median_bond_angstrom": 2.075}, "Si": {"anions_around": 4.0, "median_bond_angstrom": 1.62}}, "largest_force_left_ev_angstrom": 0.061, "structure_from_learned_potential": {"lattice_angstrom": [[11.965, 0.0, 0.0], [0.0, 11.965, 0.0], [0.0, 0.0, 11.965]], "sites_fractional": [["Sc", 0.0424, 0.6264, 0.9025], ["O", 0.4944, 0.1134, 0.7831], ["O", 0.9514, 0.6248, 0.0404], ["O", 0.4042, 0.3117, 0.8151], ["O", 0.3304, 0.8462, 0.5794], ["O", 0.3925, 0.0228, 0.983], ["Si", 0.8856, 0.5994, 0.1511], ["Sc", 0.0544, 0.3063, 0.5133], ["O", 0.1726, 0.6056, 0.3466], ["Si", 0.4194, 0.8448, 0.6829], ["O", 0.2604, 0.4704, 0.789], ["O", 0.8948, 0.2917, 0.5338], ["Si", 0.1626, 0.2826, 0.9823], ["Si", 0.4111, 0.9056, 0.9189], ["O", 0.2097, 0.264, 0.2513], ["O", 0.9026, 0.0756, 0.8486], ["O", 0.6199, 0.3661, 0.9473], ["Si", 0.0948, 0.9326, 0.9639], ["O", 0.763, 0.112, 0.0091], ["O", 0.3246, 0.0533, 0.5403], ["Si", 0.2469, 0.751, 0.0364], ["Sc", 0.7877, 0.0251, 0.3596], ["O", 0.6748, 0.359, 0.5092], ["O", 0.9805, 0.5777, 0.2484], ["Sc", 0.6285, 0.478, 0.0674], ["Si", 0.1395, 0.4041, 0.7725], ["O", 0.1475, 0.2894, 0.8493], ["O", 0.7962, 0.6928, 0.1927], ["O", 0.887, 0.7093, 0.6106], ["O", 0.3137, 0.0686, 0.1881], ["O", 0.7396, 0.1852, 0.4046], ["O", 0.6563, 0.3457, 0.2], ["O", 0.31, 0.2198, 0.4221], ["O", 0.3029, 0.4313, 0.3709], ["Si", 0.4853, 0.2397, 0.7354], ["Si", 0.3819, 0.4421, 0.8395], ["O", 0.1362, 0.8025, 0.9743], ["O", 0.091, 0.1433, 0.4648], ["O", 0.0611, 0.3987, 0.3582], ["Si", 0.0274, 0.036, 0.5241], ["Si", 0.2753, 0.5024, 0.046], ["O", 0.5622, 0.5409, 0.596], ["Si", 0.3221, 0.3087, 0.3163], ["O", 0.2713, 0.2071, 0.0139], ["O", 0.2494, 0.9222, 0.3782], ["O", 0.5434, 0.9157, 0.8894], ["Si", 0.6855, 0.3506, 0.8318], ["Sc", 0.5812, 0.2178, 0.3028], ["O", 0.1887, 0.0062, 0.0211], ["O", 0.071, 0.0914, 0.2256], ["Sc", 0.162, 0.7958, 0.3015], ["Si", 0.7411, 0.7531, 0.3032], ["Si", 0.9643, 0.992, 0.7648], ["Si", 0.5367, 0.6109, 0.7086], ["O", 0.0479, 0.7245, 0.7707], ["Si", 0.7392, 0.5936, 0.8442], ["O", 0.6966, 0.044, 0.8012], ["O", 0.3646, 0.8018, 0.9937], ["Si", 0.9222, 0.7462, 0.7345], ["Si", 0.8666, 0.6378, 0.5005], ["Si", 0.9958, 0.9856, 0.1786], ["O", 0.2253, 0.6208, 0.9956], ["Si", 0.047, 0.5332, 0.3558], ["O", 0.24, 0.763, 0.169], ["O", 0.1255, 0.9398, 0.5455], ["O", 0.7327, 0.8854, 0.3062], ["O", 0.1804, 0.4094, 0.0329], ["O", 0.4323, 0.2331, 0.6105], ["O", 0.4563, 0.7159, 0.6852], ["O", 0.6753, 0.1107, 0.2133], ["O", 0.9886, 0.0613, 0.6517], ["O", 0.7477, 0.4659, 0.7936], ["O", 0.0338, 0.8782, 0.2491], ["O", 0.6137, 0.7092, 0.3226], ["O", 0.5356, 0.5616, 0.1744], ["O", 0.0483, 0.4849, 0.8275], ["Si", 0.6466, 0.4918, 0.5043], ["O", 0.8279, 0.7187, 0.4019], ["O", 0.8152, 0.4767, 0.1462], ["Si", 0.5344, 0.6017, 0.3004], ["Si", 0.7837, 0.1306, 0.1384], ["O", 0.8532, 0.251, 0.1714], ["O", 0.8252, 0.379, 0.3471], ["O", 0.7786, 0.252, 0.8424], ["O", 0.986, 0.5782, 0.4677], ["O", 0.7013, 0.5894, 0.9717], ["O", 0.4754, 0.5246, 0.7913], ["O", 0.3844, 0.4668, 0.9756], ["O", 0.9891, 0.955, 0.0464], ["O", 0.6035, 0.3041, 0.7322], ["O", 0.353, 0.8855, 0.796], ["O", 0.6492, 0.6587, 0.7644], ["O", 0.2947, 0.5231, 0.1763], ["O", 0.054, 0.2434, 0.0511], ["Si", 0.2954, 0.0809, 0.0559], ["Si", 0.4043, 0.1572, 0.5035], ["O", 0.4385, 0.2919, 0.2572], ["O", 0.5081, 0.1306, 0.4256], ["O", 0.8558, 0.6648, 0.8256], ["O", 0.892, 0.8791, 0.7433], ["Si", 0.786, 0.3649, 0.2194], ["O", 0.5854, 0.5071, 0.3849], ["Si", 0.5702, 0.0007, 0.7849], ["Si", 0.2579, 0.9389, 0.515], ["Si", 0.2967, 0.5498, 0.3077], ["Sc", 0.2188, 0.0935, 0.3152], ["O", 0.1207, 0.3679, 0.6447], ["O", 0.0766, 0.9607, 0.8347], ["O", 0.5299, 0.9277, 0.6746], ["O", 0.4019, 0.6279, 0.3385], ["Sc", 0.0482, 0.2622, 0.2075], ["O", 0.9226, 0.9998, 0.4487], ["O", 0.768, 0.549, 0.5193], ["Si", 0.7869, 0.3006, 0.4571], ["Si", 0.7811, 0.1225, 0.8743], ["O", 0.8693, 0.0381, 0.1989]]}, "structure_after_r2scan": {"lattice_angstrom": [[11.917, -0.2, -0.169], [-0.2, 11.835, -0.202], [-0.169, -0.202, 11.976]], "sites_fractional": [["Sc", 0.0418, 0.6246, 0.8991], ["O", 0.5001, 0.1141, 0.8047], ["O", 0.9567, 0.6291, 0.0402], ["O", 0.4014, 0.3095, 0.8141], ["O", 0.3231, 0.8492, 0.5825], ["O", 0.3959, 0.0214, 0.9947], ["Si", 0.8911, 0.6067, 0.1492], ["Sc", 0.0586, 0.3107, 0.5071], ["O", 0.1758, 0.605, 0.3525], ["Si", 0.4123, 0.8432, 0.6869], ["O", 0.2574, 0.467, 0.7963], ["O", 0.8995, 0.2977, 0.5276], ["Si", 0.162, 0.2717, 0.9839], ["Si", 0.4124, 0.904, 0.9262], ["O", 0.2084, 0.2584, 0.2585], ["O", 0.9104, 0.0879, 0.8492], ["O", 0.6213, 0.3683, 0.9423], ["Si", 0.0969, 0.9307, 0.9661], ["O", 0.7654, 0.1193, 0.0038], ["O", 0.3214, 0.0411, 0.4851], ["Si", 0.243, 0.7492, 0.0352], ["Sc", 0.7879, 0.0299, 0.3571], ["O", 0.6794, 0.3633, 0.5143], ["O", 0.9921, 0.6021, 0.25], ["Sc", 0.6305, 0.4818, 0.0654], ["Si", 0.1363, 0.3958, 0.7778], ["O", 0.1459, 0.2798, 0.8505], ["O", 0.7972, 0.6936, 0.1895], ["O", 0.8942, 0.7164, 0.6081], ["O", 0.3229, 0.0727, 0.2016], ["O", 0.7402, 0.1931, 0.3934], ["O", 0.659, 0.349, 0.1917], ["O", 0.3184, 0.2312, 0.428], ["O", 0.3042, 0.4369, 0.3719], ["Si", 0.4828, 0.2313, 0.7422], ["Si", 0.3811, 0.441, 0.8429], ["O", 0.1339, 0.7981, 0.9671], ["O", 0.094, 0.1468, 0.4669], ["O", 0.0549, 0.3995, 0.3444], ["Si", 0.029, 0.0412, 0.5277], ["Si", 0.2751, 0.5012, 0.0473], ["O", 0.5597, 0.5394, 0.5984], ["Si", 0.3243, 0.3119, 0.3188], ["O", 0.2704, 0.1991, 0.0189], ["O", 0.2191, 0.8895, 0.3729], ["O", 0.5449, 0.915, 0.8964], ["Si", 0.6858, 0.3527, 0.8277], ["Sc", 0.5783, 0.2205, 0.2913], ["O", 0.1934, 0.9924, 0.0414], ["O", 0.0715, 0.0808, 0.2286], ["Sc", 0.125, 0.7736, 0.2838], ["Si", 0.749, 0.7541, 0.3028], ["Si", 0.974, 0.0024, 0.7689], ["Si", 0.5326, 0.6121, 0.7104], ["O", 0.0533, 0.7215, 0.7689], ["Si", 0.7395, 0.5996, 0.8448], ["O", 0.7014, 0.0407, 0.7992], ["O", 0.3639, 0.7991, 0.9977], ["Si", 0.9287, 0.7503, 0.7349], ["Si", 0.8698, 0.6435, 0.4964], ["Si", 0.9868, 0.9804, 0.1725], ["O", 0.2223, 0.6153, 0.993], ["Si", 0.0474, 0.535, 0.3537], ["O", 0.227, 0.7608, 0.166], ["O", 0.1246, 0.9462, 0.5506], ["O", 0.7328, 0.8863, 0.3015], ["O", 0.1819, 0.4011, 0.0365], ["O", 0.426, 0.1992, 0.6204], ["O", 0.4501, 0.7139, 0.6845], ["O", 0.6693, 0.1112, 0.2016], ["O", 0.9945, 0.0693, 0.6558], ["O", 0.7453, 0.4709, 0.7898], ["O", 0.0035, 0.867, 0.2373], ["O", 0.6273, 0.7009, 0.3336], ["O", 0.5384, 0.5603, 0.1756], ["O", 0.0445, 0.4753, 0.8309], ["Si", 0.6429, 0.4937, 0.5051], ["O", 0.8447, 0.7271, 0.3973], ["O", 0.8271, 0.4786, 0.1472], ["Si", 0.5375, 0.5984, 0.3034], ["Si", 0.7807, 0.133, 0.1349], ["O", 0.8548, 0.2544, 0.1763], ["O", 0.8198, 0.3937, 0.3498], ["O", 0.7802, 0.2573, 0.8379], ["O", 0.9838, 0.5744, 0.4655], ["O", 0.7082, 0.5938, 0.973], ["O", 0.4728, 0.5259, 0.7933], ["O", 0.3858, 0.4677, 0.9796], ["O", 0.9858, 0.9524, 0.0383], ["O", 0.5992, 0.3018, 0.7285], ["O", 0.3508, 0.8822, 0.8021], ["O", 0.6463, 0.6646, 0.7699], ["O", 0.2932, 0.5289, 0.1781], ["O", 0.0535, 0.2287, 0.0497], ["Si", 0.3, 0.0776, 0.069], ["Si", 0.4086, 0.1526, 0.4944], ["O", 0.4371, 0.2983, 0.2549], ["O", 0.5156, 0.1395, 0.4212], ["O", 0.8582, 0.6705, 0.8232], ["O", 0.9026, 0.884, 0.7493], ["Si", 0.789, 0.3704, 0.2196], ["O", 0.5759, 0.4983, 0.3862], ["Si", 0.5712, 0.9999, 0.794], ["Si", 0.2479, 0.9244, 0.5031], ["Si", 0.2992, 0.5553, 0.3105], ["Sc", 0.2213, 0.0882, 0.3246], ["O", 0.1212, 0.3625, 0.647], ["O", 0.0873, 0.9741, 0.841], ["O", 0.5235, 0.9294, 0.6804], ["O", 0.4091, 0.6338, 0.3407], ["Sc", 0.0487, 0.2524, 0.2066], ["O", 0.92, 0.0051, 0.451], ["O", 0.761, 0.5642, 0.5132], ["Si", 0.7876, 0.3093, 0.4546], ["Si", 0.7869, 0.128, 0.8711], ["O", 0.8651, 0.041, 0.1927]]}, "run_times": ["r²SCAN and HSE06 on the channel's crystal in our DFT code (8 atoms): 26 s on 16 vCPUs (Intel Xeon).", "melt, quench and vibrations of the glass with PET-MAD, 6 runs (116 atoms): 1,742 to 3,213 s each on 4 vCPUs (AMD EPYC, Intel Xeon).", "r²SCAN relaxation of the glass in our DFT code, 6 runs (116 atoms): 104 to 599 s each on 16 vCPUs (AMD EPYC, Intel Xeon).", "levels of the glass in our DFT code, once with HSE06 and twice with dielectric-dependent PBE0, 6 runs (116 atoms): 260 to 508 s each on 16 vCPUs (AMD EPYC, Intel Xeon).", "melt and quench of the insulator on the channel with PET-MAD, 10 runs (220 atoms): 577 to 1,751 s each on 16 vCPUs (AMD EPYC, Intel Xeon).", "r²SCAN relaxation of the stack in our DFT code, 10 runs (220 atoms): 93 to 541 s each on 16 vCPUs (AMD EPYC, Intel Xeon)."]}